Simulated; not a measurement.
{"formula": "Tl2Bi2US6", "space_group": "C2/m", "property": "magnetic ground state among collinear orders", "method": {"name": "r²SCAN+rVV10", "program": "dft", "known_error": "On compounds of Ce, Yb and the actinides in our tests, it told rightly whether a magnet has a net moment or is an antiferromagnet in 29 of 41, and gave moments to 30 of 43 that have no magnetic order. Its competing phases and elements may have used any of our builds. Put on one zero, their energies agreed within 0.13 meV per atom in nine of ten, but about one magnetic run in fifty ended in another state."}, "notes": ["The moments are spins alone, and a site's is that within a sphere whose radius is about 0.4 of its atom's shortest bond.", "A label such as S1 counts that element's sites, in the structure's order.", "The values with spin–orbit coupling rest on a further run, with no atom moved and the spins started along c. All the others leave it out. A small change in an actinide's spin doesn't show that the coupling matters little.", "A partly filled 5f shell has several states in r²SCAN, and a calculation can end in one that is up to 0.1 eV per atom above the lowest, with another gap and another ranking of the magnetic orders.", "The moments on uranium are the spins alone, without the orbital moment, which opposes the spin and is usually as large or larger. The real moments on uranium, and their order, may be quite different, or they may vanish.", "r²SCAN puts the filled 5f levels of uranium too high and the empty ones too low, so the real gap may be much wider than r²SCAN's.", "The ground state's two gaps alone don't show whether spin–orbit coupling has inverted the bands.", "With spin–orbit coupling a gap in r²SCAN+rVV10 is usually too narrow, unless the bands are inverted, so it needn't be nearer the real one than the gap without.", "The nearest spins form triangles, whose three spins can't all be opposed. So a non-collinear order, which this search leaves out, may be lower."], "caution": "Some of these results are doubtful; see the notes after them.", "structure": {"cell": {"a": 7.04, "b": 12.177, "c": 7.763, "beta": 108}, "sites": [["Tl", "4g", 0, 0.1692, 0], ["Bi", "4h", 0, 0.3323, 0.5], ["U", "2c", 0, 0, 0.5], ["S", "4i", 0.2509, 0, 0.2948], ["S", "8j", 0.2311, 0.1614, 0.7047]], "relaxed_in": "r²SCAN+rVV10", "starting_structure": "a calculated one from the Alexandria database"}, "values": {"magnetic_order": "antiferromagnetic", "kind_of_order_is_decided_in_this_method": false, "net_moment_μB_per_formula_unit": 0.0, "site_moments_μB": {"U": [1.92, -1.92], "S1": [0.03, -0.03]}, "with_spin_orbit": {"sizes_of_spin_moments_μB": {"U": 1.76}}, "without_it_on_the_same_k_points": {"sizes_of_spin_moments_μB": {"U": 1.92}}, "list_of_orders": [{"order": "the ground state's order (spins opposed in 2/3 of the U–U pairs at 7.04 Å and none at 7.76 Å)", "energy_meV_per_magnetic_atom": -0.9}, {"order": "spins opposed in 2/3 of the U–U pairs at 7.04 Å and all at 7.76 Å", "energy_meV_per_magnetic_atom": -0.8}, {"order": "spins opposed in none of the U–U pairs at 7.04 Å and all at 7.76 Å", "energy_meV_per_magnetic_atom": -0.3}, {"order": "parallel spins", "energy_meV_per_magnetic_atom": 0}]}, "ground_state": {"method": "r²SCAN+rVV10", "program": "dft", "energy_above_hull_meV_per_atom": 28}, "notes_on_the_results": {"notes": ["By their coarse meshes of k-points, the list's energies can be several meV off.", "The magnetic order is undecided, since the lowest states are too close to rank with confidence. One of them has a net moment of 2.0 μB per formula unit, and the values are for another. Spins are opposed in 2/3 of the U–U pairs at 7.04 Å and in none at 7.76 Å. The spins form alternating (010) layers, 6.1 Å apart. With its spins parallel, the net moment is 2.00 μB per formula unit, which counts the spin outside the spheres too. The spins lie 7.0 Å or more apart and hardly couple, so they would be paramagnetic at all but the lowest temperatures.", "This is the lowest state found from seven collinear starts. The list's distances and energies, per U, are from rougher runs with fewer k-points, on the structure relaxed from parallel spins. With the full k-points, and relaxed only where that promised a gain, this state lies 0.9 meV per U below parallel spins. Relaxing this order promised next to no gain, so its structure is the one to which the parallel start relaxed. The gap depends on the order: in r²SCAN+rVV10 and on the same k-points, another state, with a net moment of 2.0 μB per formula unit, has a gap that is 0.07 eV narrower. The list leaves out the state without moments, which lies at +1080."]}}